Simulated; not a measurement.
{"formula": "RbPu4O12", "space_group": "P-1", "property": "Bader charges", "method": {"name": "r²SCAN+U (U = 1 eV on Pu), with Bader's analysis of the density", "program": "our DFT code", "known_error": "In our tests on over 100 crystals, our DFT code's and VASP's mean charges of an element differed by 0.01 e in the median, and by about 0.3 e at most, in perchlorates, where our DFT code's match a calculation with all the electrons."}, "notes": ["Sites are numbered by element in the order of the structure's list, and are given only where an element's atoms differ by 0.05 e or more.", "A Bader charge is not an oxidation state: in a salt it's usually smaller, and in an alloy it also counts how the atoms share the space.", "Our own script averages the atoms' charges, and gives any maximum of the density on a bond between two like atoms of a non-metal or metalloid to those atoms.", "The values leave out spin–orbit coupling.", "The remaining notes are on the crystal's structure and ground state.", "With spin–orbit coupling a gap in r²SCAN+U is usually too narrow, so it needn't be nearer the real one than the gap without.", "r²SCAN+U can choose the wrong magnetic order, or give one to a crystal that really has none.", "With a U, an order of the f orbitals can distort a crystal far more than it really does."], "caution": "The crystal's structure or ground state is in some doubt; see the notes after the results.", "structure": {"cell": {"a": 7.243, "b": 7.322, "c": 7.37, "alpha": 109.65, "beta": 108.67, "gamma": 109.05}, "sites": [["Rb", "1a", 0, 0, 0], ["Pu", "1b", 0, 0, 0.5], ["Pu", "1c", 0, 0.5, 0], ["Pu", "1d", 0.5, 0, 0], ["Pu", "1h", 0.5, 0.5, 0.5], ["O", "2i", 0.0155, 0.2739, 0.7888], ["O", "2i", 0.212, 0.2095, 0.4842], ["O", "2i", 0.2218, 0.7271, 0.9854], ["O", "2i", 0.279, 0.0074, 0.7851], ["O", "2i", 0.2835, 0.4983, 0.2856], ["O", "2i", 0.4852, 0.2097, 0.2226]], "relaxed_in": "r²SCAN+U (U = 1 eV on Pu)", "starting_structure": "a calculated one from the Alexandria database"}, "values": {"mean_charges_e": {"Rb": 0.86, "Pu": 2.7, "O": -0.97}, "charges_of_unlike_sites_e": {"Pu1": 2.63, "Pu2": 2.72, "Pu3": 2.82, "Pu4": 2.62, "O1": -1.01, "O2": -0.98, "O3": -0.99, "O4": -0.94, "O5": -0.95, "O6": -0.95}, "mean_basin_volumes_Å3": {"Rb": 20.9, "Pu": 15.2, "O": 16.7}}, "ground_state": {"method": "r²SCAN+U", "program": "our DFT code", "energy_above_hull_meV_per_atom": 159, "magnetic_order": "ferrimagnetic", "kind_of_order_is_decided_in_this_method": false}, "notes_on_the_results": {"notes": ["The basins leave out 8% of the cell, where the density is under 0.001 electrons per bohr³.", "The remaining notes are on the crystal's structure and ground state.", "The crystal's relaxation began in space group Im-3m with 17 atoms in the primitive cell, and didn't keep that symmetry.", "The ground state's moments on plutonium are the spins alone, without the orbital moments that spin–orbit coupling brings. The real moments on plutonium, and their order, may be quite different, or they may vanish.", "The magnetic order is undecided, since the lowest states are too close to rank with confidence."]}, "run_times": {"this_property": ["Our DFT code, r²SCAN+U single point with Bader charges (34 atoms, 80 k-points, spin-polarised): 5.8 min on 16 vCPUs (Intel Xeon)."]}}